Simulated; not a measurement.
{"formula": "BiScNpO6", "space_group": "P-31c", "property": "magnetic ground state among collinear orders", "method": {"name": "r²SCAN", "program": "dft", "known_error": "On compounds of Ce, Yb and the actinides in our tests, it told rightly whether a magnet has a net moment or is an antiferromagnet in 29 of 41, and gave moments to 30 of 43 that have no magnetic order."}, "notes": ["The moments are spins alone, and a site's is that within a sphere whose radius is about 0.4 of its atom's shortest bond.", "The values with spin–orbit coupling rest on a further run, with no atom moved and the spins started along c. All the others leave it out. A small change in an actinide's spin doesn't show that the coupling matters little.", "A partly filled 5f shell has several states in r²SCAN, and a calculation can end in one that is up to 0.1 eV per atom above the lowest, with another gap and another ranking of the magnetic orders.", "The moments on neptunium are the spins alone, without the orbital moment, which opposes the spin and is usually as large or larger. The real moments on neptunium, and their order, may be quite different, or they may vanish.", "r²SCAN puts the filled 5f levels of neptunium too high and the empty ones too low, so the real gap may be much wider than r²SCAN's, as it was by 1.5 to 2 eV in our tests of three dioxides.", "With spin–orbit coupling a gap in r²SCAN is usually too narrow, so it needn't be nearer the real one than the gap without."], "caution": "Some of these results are doubtful; see the notes after them.", "structure": {"cell": {"a": 5.547, "c": 9.688}, "sites": [["Bi", "2b", 0, 0, 0], ["Sc", "2c", "1/3", "2/3", 0.25], ["Np", "2d", "2/3", "1/3", 0.25], ["O", "12i", 0.0067, 0.3601, 0.6383]], "relaxed_in": "r²SCAN", "starting_structure": "a calculated one from the Alexandria database"}, "values": {"magnetic_order": "ferromagnetic", "kind_of_order_is_decided_in_this_method": false, "net_moment_μB_per_formula_unit": 1.0, "magnetisation_T": 0.09, "site_moments_μB": {"Np": 1.02, "O": -0.04}, "with_spin_orbit": {"sizes_of_spin_moments_μB": {"Np": 0.94}, "net_spin_moment_μB_per_formula_unit": 0.94}, "without_it_on_the_same_k_points": {"sizes_of_spin_moments_μB": {"Np": 1.02}, "net_spin_moment_μB_per_formula_unit": 1.0}, "list_of_orders": [{"order": "parallel spins", "energy_meV_per_magnetic_atom": 0}, {"order": "spins opposed in none of the Np–Np pairs at 5.55 Å and half at 5.81 Å", "energy_meV_per_magnetic_atom": 0.0}, {"order": "spins opposed in 2/3 of the Np–Np pairs at 5.55 Å and 1/3 at 5.81 Å", "energy_meV_per_magnetic_atom": 0.1}, {"order": "spins opposed in none of the Np–Np pairs at 5.55 Å and all at 5.81 Å", "energy_meV_per_magnetic_atom": 0.1}]}, "ground_state": {"method": "r²SCAN", "program": "dft", "energy_above_hull_meV_per_atom": 51}, "notes_on_the_results": {"notes": ["By their coarse meshes of k-points, the list's energies can be several meV off.", "The lowest orders that were compared lie within 1 meV per magnetic atom of each other, so in this method the crystal would order only below about 10 K, if at all, unless other pairs of spins couple more strongly.", "The magnetic order is undecided, since the lowest states are too close to rank with confidence. One of them has opposed spins and no net moment, and the values are for another.", "This is the lowest state found from seven collinear starts. The list's distances and energies, per Np, are from rougher runs with fewer k-points, on the structure relaxed from parallel spins. The gap depends on the order: in r²SCAN and on the same k-points, another state, with opposed spins and no net moment, has a gap that is 0.08 eV wider. The list leaves out further states, from +0.3 up."]}}